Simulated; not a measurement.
{"formula": "NbV5Mn6", "space_group": "Cmmm", "property": "magnetocrystalline anisotropy and orbital moments", "method": {"name": "r²SCAN with spin–orbit coupling, in the projected form, by second variation, summed by tetrahedra, without the spins' canting", "program": "dft", "known_error": "On 20 ferromagnetic metals in our tests, given their measured structures and orders, it had the measured easy direction for 16 and the anisotropy constant within a factor of two for 10, but another order can reverse its sign. r²SCAN has no unique form for spins that can tilt. On 60 random magnets with small cells, in the DFT code but with smearing, older PAW data and coarser k-meshes, the spin–orbit part in its multicollinear form, which we trust less, differed from the projected form's by a median of 21%, and had the other sign for 6."}, "notes": ["The anisotropy is for 0 K, and includes the dipolar energy. We haven't tested the orbital moments against measurements.", "The remaining notes are on the crystal's structure and ground state.", "r²SCAN can give a metal moments that are too large, or that the real one lacks, and can choose the wrong order.", "r²SCAN's large moments on V made several metals' volumes over 5% too large in our tests."], "values": {"anisotropy_constant_MJ_per_m3": 0.044, "anisotropy_energy_meV_per_magnetic_atom": 0.0041, "easy_axis": "b", "hard_axis": "c", "direction_is_clear_of_the_k_point_error": true, "spin_magnetisation_T": 0.15, "orbital_moments_μB": {"spins along b": {"Nb": -0.023, "V1": -0.029, "V2": -0.029, "V3": -0.025, "Mn1": 0.009, "Mn2": 0.009}, "spins along a": {"Nb": -0.023, "V1": -0.029, "V2": -0.029, "V3": -0.025, "Mn1": 0.009, "Mn2": 0.01}}}, "structure": {"cell": {"a": 4.253, "b": 12.768, "c": 6.018}, "sites": [["Nb", "2a", 0, 0, 0], ["V", "2d", 0, 0, 0.5], ["V", "4i", 0, 0.3316, 0], ["V", "4j", 0, 0.3334, 0.5], ["Mn", "4l", 0, 0.5, 0.2551], ["Mn", "8n", 0, 0.1687, 0.2535]], "relaxed_in": "r²SCAN", "starting_structure": "a calculated one from the Alexandria database"}, "ground_state": {"method": "r²SCAN", "program": "dft", "energy_above_hull_meV_per_atom": 35, "magnetic_order": "ferrimagnetic"}, "notes_on_the_results": {"notes": ["In the calculated order, spins are opposed in all of the Mn2–V3 pairs at 2.57 Å and in all of the Mn2–V2 pairs at 2.58 Å. An element's sites are numbered as they come in the structure. The real crystal's pattern can be another.", "Spin–orbit coupling is added to the collinear state by second variation. In r²SCAN the spin moments within atomic spheres are Nb −0.92, V1 −2.01, V2 −2.03, V3 −1.99, Mn1 2.60, Mn2 2.69 μB. The magnetic atoms are taken to be those of V1, V2, V3, Mn1 and Mn2.", "The easiest direction is b. Spins along a cost 0.0041 meV per magnetic atom more, and along c, the hardest, 0.0049. The barrier between the first two is K = 0.044 MJ/m³, to within about 0.019 from the k-points and how they are summed.", "In meV per magnetic atom, the energy along a less that along b is made of +0.0041 from spin–orbit coupling in second variation with smearing, +0.0000 from removing the smearing and +0.0000 from the dipolar fields between the atoms (without a sample's shape). Half the change in each element's spin–orbit energy is Nb +0.0023, V +0.0002, Mn +0.0016. That splits what two elements cause together equally between them, and would add up to the first part if second order were exact.", "Orbital moments are means over a site's atoms, projected on orthogonalised (Löwdin) atomic orbitals, in second variation, and positive where parallel to the atom's spin.", "The anisotropy field 2|K|/M would be 0.71 T and the hardness 1.52, but no field, magnetic hardness or energy product is given as a value where μ₀M is under 0.2 T.", "The dipolar part is summed over the spin density of the run without spin–orbit coupling. It leaves out each atom's field on itself, taking an atom to be all the points that lie nearest to it.", "In its projected form, r²SCAN sees the spin density only along the direction that is being tested, so a tilt of the spins away from that direction has no exchange field. Symmetry lets the spins cant when they lie along some of these directions. The projected form leaves out the energy of that canting, which can exceed the whole anisotropy, and reverse its sign.", "The finest k-mesh has 2,400 points. The directions' energies are summed on it by tetrahedra, which have no smearing but converge more slowly with the k-mesh. The density, the spin and orbital moments and the elements' shares have a Gaussian smearing of 0.1 eV. The PAW data and the cutoff, of 528 eV, are the defaults of the DFT code."]}, "run_times": {"this_property": ["r²SCAN single point (12 atoms, 300 k-points, spin-polarised): 42 s on 8 vCPUs (Intel Xeon).", "NumPy and SciPy, dipolar sum over the spin density: 8 s on 8 vCPUs (Intel Xeon).", "r²SCAN single point with force-theorem magnetic anisotropy, continued from the converged state (12 atoms, 300 k-points, 2,400-point k-mesh for the non-self-consistent bands, spin-polarised): 8.2 min on 8 vCPUs (Intel Xeon).", "Together these used 73 vCPU-minutes."]}}